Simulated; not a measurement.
{"formula": "Ba3Pt2ZrO9", "space_group": "P6_3/mmc", "property": "Seebeck coefficient against doping and temperature", "of": {"carriers": "electrons"}, "method": {"name": "Boltzmann equation at a constant relaxation time, on r²SCAN's bands with spin–orbit coupling", "program": "The DFT code and BoltzTraP2 26.3.1", "known_error": "In our only tests with gaps over 1 eV in r²SCAN, on three oxides and TiCoSb, whose gaps reach 2.2 eV, it fell short of all 14 measured coefficients, typically by a third. Our checks add no k-points between the lines that a note describes, so a value can occasionally be off by several times what they show, above all where many bands cross near an edge, as in a supercell."}, "notes": ["Each mass is that of one parabolic band with as many electrons and the same conductivity or Seebeck coefficient.", "The values without an axis are for grains of all orientations side by side.", "While one sign of carrier conducts, the coefficient depends on how the relaxation time changes with energy, and not on its length. The second set of values has scattering in proportion to the density of states, which in doped crystals missed measurements by more, nearly always falling short, and sometimes had the wrong sign.", "The highest power factor is sought among the dopings of 10¹⁷ to 10²¹ per cm³ that give the coefficient the carriers' own sign, and leave the Fermi level within 0.5 eV of the gap.", "Doping only moves the Fermi level in the static crystal's bands, which is crude at 10²¹ per cm³. Phonon drag and polarons are left out, and whether the crystal can be so doped or so heated isn't calculated.", "The remaining notes are on the crystal's structure and ground state.", "In our tests on compounds of Rh, Ir, Pd, Pt or Au with oxygen or a halogen, the gap in r²SCAN was typically 30 to 50% narrower than HSE06's, which may itself be too wide.", "With spin–orbit coupling a gap in r²SCAN is usually too narrow, so it needn't be nearer the real one than the gap without."], "caution": "Some of these results are doubtful; see the notes after them.", "structure": {"cell": {"a": 5.809, "c": 14.701}, "sites": [["Ba", "2b", 0, 0, 0.25], ["Ba", "4f", "1/3", "2/3", 0.0907], ["Pt", "4f", "1/3", "2/3", 0.6575], ["Zr", "2a", 0, 0, 0], ["O", "6h", 0.516, 0.032, 0.25], ["O", "12k", 0.1686, 0.3372, 0.5805]], "relaxed_in": "r²SCAN", "starting_structure": "a guess, made by putting other elements into another crystal's structure, and relaxing or resizing it with learned potentials"}, "values": {"net_doping_per_cm3": [1e+18, 1e+19, 1e+20, 1e+21], "seebeck_coefficient_microvolt_per_K": {"300 K": [-731, -533, -338, -156], "600 K": [-810, -611, -413, -218], "900 K": [-846, -648, -449, -252]}, "seebeck_coefficient_with_scattering_by_density_of_states_microvolt_per_K": {"300 K": [-605, -407, -216, -74], "600 K": [-759, -561, -366, -193], "900 K": [-831, -633, -436, -248]}, "seebeck_coefficient_by_axis_microvolt_per_K": {"a": {"300 K": [-735, -537, -342, -159], "600 K": [-819, -620, -423, -228], "900 K": [-857, -658, -460, -263]}, "c": {"300 K": [null, null, null, null], "600 K": [null, null, null, null], "900 K": [null, null, null, null]}}, "conductivity_over_relaxation_time_1e18_per_ohm_m_s": {"300 K": [null, null, null, null], "600 K": [null, null, null, null], "900 K": [null, null, null, null]}, "conductivity_over_relaxation_time_by_axis_1e18_per_ohm_m_s": {"a": {"300 K": [0.0055, 0.055, 0.53, 4.4], "600 K": [0.0036, 0.036, 0.36, 3.3], "900 K": [0.0031, 0.031, 0.31, 3.0]}, "c": {"300 K": [null, null, null, null], "600 K": [null, null, null, null], "900 K": [null, null, null, null]}}, "fermi_level_above_the_conduction_band_bottom_eV": {"300 K": [-0.15, -0.09, -0.03, 0.04], "600 K": [-0.37, -0.25, -0.13, -0.01], "900 K": [-0.61, -0.43, -0.25, -0.06]}, "conductivity_mass_in_electron_masses": {"300 K": [null, null, null, null], "600 K": [null, null, null, null], "900 K": [null, null, null, null]}, "seebeck_mass_in_electron_masses": {"300 K": [6.3, 6.3, 6.4, 6.4], "600 K": [5.8, 5.8, 5.8, 5.6], "900 K": [5.1, 5.1, 5.1, 5.0]}, "highest_power_factor_over_relaxation_time_1e10_W_per_m_K2_s": {"300 K": null, "600 K": null, "900 K": null}, "doping_at_that_power_factor_per_cm3": {"300 K": null, "600 K": null, "900 K": null}, "seebeck_coefficient_at_that_power_factor_microvolt_per_K": {"300 K": null, "600 K": null, "900 K": null}, "gap_of_these_bands_eV": 2.22}, "ground_state": {"method": "r²SCAN", "program": "dft", "energy_above_hull_meV_per_atom": 0, "magnetic_order": "none"}, "notes_on_the_results": {"notes": ["The electrons are so heavy that they may hop rather than move in bands, which the calculation assumes.", "The bands have a gap of 2.22 eV, against a gap of 2.38 eV without spin–orbit coupling.", "The sums count the calculated bands' states within 1.2 eV of the band edges, with BoltzTraP2's limit on the Fermi function's argument (fd._FD_XMAX) set to 60. For the second set, our script finds the mean squared velocity at each energy in bins of 0.005 meV, on up to eight randomly shifted k-meshes.", "BoltzTraP2 interpolated the bands from 63 k-points that symmetry leaves distinct, and misses further points near the edges by about 2 meV. The crystal's lattice planes lie up to 14.7 Å apart, so each k-point near a band edge was put on a line of 12 across the zone, at right angles to those planes. As a check, the sums were repeated with lines of half as many, and with a Fourier series that is smoother from one line to the next, each time with other random shifts. That changes the given tables of Seebeck coefficients and conductivities by 5% or less, with a coefficient's size taken as at least 86 μV/K and at most 500. Any that it changes by over 5%, or doesn't give, is null, as is an axis's coefficient wherever its conductivity is. So is any mass or power factor that rests on one, or itself changes by over 10%, or whose best doping isn't settled.", "The remaining notes are on the crystal's structure and ground state.", "The ground state's band edges weren't searched for again with spin–orbit coupling, so its gap with that may be too wide."]}, "run_times": {"this_property": ["r²SCAN+SOC single point with band energies, 2 runs (30 atoms, 32 k-points): 50 s (bands at 16 k-points) and 64 s (bands at 39 k-points) on 16 vCPUs (Intel Xeon).", "r²SCAN+SOC single point with band energies (30 atoms, 32 k-points, bands at 50 k-points): 2.6 min on 16 vCPUs (Intel Xeon).", "BoltzTraP2, band interpolation and Boltzmann transport, 3 runs (30 atoms, 18 bands): from 10 s (36 irreducible k-points) to 17 s (63 irreducible k-points) on 4 vCPUs (AMD EPYC), summing to 40 s.", "Together these used 74 vCPU-minutes."]}}